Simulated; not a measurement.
{"property": "binding energies and charge levels of a defect pair", "host": "zinc-blende GaAs", "formula": "GaAs", "space_group": "F-43m", "defect": "B on a site of Ga next to Te on a site of As", "symbol": "B_Ga–Te_As", "method": "The defects' values and the gaps are calculated by DFT, and not measured. The main ones are the hybrid HSE06's, with r²SCAN's beside them where those were obtained. The program is the DFT code, a plane-wave PAW code, at 420 eV, with one mean-value k-point in each supercell. In every functional the cell is held at r²SCAN's lattice, and the host's sites and the distances between them are r²SCAN's. At each charge r²SCAN relaxed many starts in the small cell (sites, bonds made or broken, spins and random moves), and the best of those in the main cell. HSE06 then relaxed the best few at the charges that might be stable, with further starts where a carrier might settle on one atom. In the main cell the lowest states' energies add r²SCAN's change from that k-point to a 2×2×2 mesh. Charged cells have Kumagai and Oba's correction (Phys. Rev. B 89, 195205), by our own code, with the static permittivity. Band edges are the perfect crystal's in the same functional, a hybrid's from a coarse mesh plus r²SCAN's change to a fine one, and they aren't shifted to the measured gap. As a check of the size, r²SCAN's lowest structures were relaxed again in the large cell. There is no spin–orbit coupling, dispersion term or vibrational energy. Each run's spin is collinear and fixed. Open shells with no net spin were tried only on dangling bonds in a covalent crystal, or where some moments had turned over by themselves. Holes on separate anions were mostly tried only with parallel spins, so their net spin is undecided.", "known_error": "Against 60 measured levels of pairs, most of them in Si and none a deep one in an oxide, this method's HSE06 missed by 0.09 eV on average and by at most 0.42, so close levels or spins may be in the wrong order, and 14 of the 60 came out metastable or at or beyond a band's edge. Against 18 measured binding energies HSE06 missed by 0.21 eV on average and by at most 0.74, nearly always binding too strongly. Other functionals' values weren't checked against measurements. Levels in wide-gap oxides and nitrides are probably less sure, since they move with the share of exact exchange. The large cell moved about 95% of r²SCAN's levels and bindings by 0.09 eV or less, though it tends to move a layered host's further. Searching 61 defects again, with three times the random moves, found a lower state in HSE06 for 5 of them, by 0.2 to 0.5 eV, and at 7 of 183 stable charges.", "definitions": "The two parts are nearest neighbours of their kinds of site, and an interstitial lies beside its partner or on an atom beside it. A binding energy is the separate parts' energy less the pair's, so it's positive where they attract. At a fixed charge the parts share it in the cheapest way that their counted states allow, which may leave a hole (h⁺) or an electron (e⁻) to the crystal. At a given Fermi level each has its own stable charge, and electrons come and go at that level. A neutral defect is the lowest of its neutral state and its charged ones with their carriers given to the crystal, at the band's edge or self-trapped. Each charge has the lowest sites, shape and spin that were found for it, so a level may join states on unlike sites. Levels are thermodynamic. Stable charges, structures and unlabelled values are HSE06's. A level at or just beyond an edge is of a localised state, and may lie inside the real gap, above all where HSE06's is too narrow. Another functional's values are for the same charges, from its own valence band, and may lie outside its own gap. They're left out where no such state was obtained in it, or its lowest isn't counted. A state isn't counted if a carrier has over 30% of its weight spread on the far half of the atoms, so shallow, hydrogen-like levels are missing, and such a donor or acceptor shows as charged across the gap. Nor is one in which the host breaks down at an extreme charge, by joining its anions with more holes than the parts bring or by further atoms leaving their sites, though most that have a milder charge's shape do count, as do most pairs with v_O at +2. Such states weren't searched in full. A state's energy is its cell's less the perfect cell's, with its electrons exchanged at the valence band's top and no reservoir for its atoms. Its nearest atoms are in Å from its middle. An atom's moment is the spin in its share of the cell, which can be a neighbour's dangling bond's. A small v is a vacancy.", "notes_with_values_in_HSE06_unless_they_name_another_method": [], "band_gap_eV": {"HSE06": 1.35, "r2SCAN": 0.96}, "binding_energies": {"at_fixed_charge": [{"reaction": "B_Ga(0) + Te_As(+1) → B_Ga–Te_As(+1)", "binding_eV": {"HSE06": 0.01, "r2SCAN": 0.02, "r2SCAN_in_the_large_cell": 0.01}}], "by_fermi_level_in_HSE06": [{"fermi_level": "the valence band's top", "reaction": "B_Ga(0) + Te_As(+1) → B_Ga–Te_As(+1)", "binding_eV": {"HSE06": 0.01}}, {"fermi_level": "mid-gap", "reaction": "B_Ga(0) + Te_As(+1) → B_Ga–Te_As(+1)", "binding_eV": {"HSE06": 0.01}}, {"fermi_level": "the conduction band's bottom", "reaction": "B_Ga(0) + Te_As(+1) → B_Ga–Te_As(+1)", "binding_eV": {"HSE06": 0.01}}], "between_neutral_defects_in_HSE06": {"binding_eV": {"HSE06": 0.01}, "with_their_carriers_in_the_crystal": ["B_Ga–Te_As(+1)", "Te_As(+1)"]}, "further_apart_in_r2SCAN": {"charge": 1, "about": "Some pairings beyond nearest neighbours, on the nearest pair's kinds of site, each relaxed once at its spin, with no search. A negative energy means that it's bound more strongly.", "pairings": [{"sites_apart_Å": 4.7, "energy_above_the_nearest_pair_eV": {"r2SCAN": 0.03}}]}}, "stable_charges_in_HSE06": [1], "charge_transition_levels": [], "parts_alone": {"B_Ga": {"stable_charges_in_HSE06": [0], "charge_transition_levels": []}, "Te_As": {"stable_charges_in_HSE06": [1], "charge_transition_levels": []}}, "states": [{"method": "HSE06, with r²SCAN's change to the finer mesh in its energy", "charge": 1, "stable_for_fermi_levels_eV": [0.0, 1.35], "net_spin_μB": 0, "structure": "One B lies on a 4-fold site of Ga, with 3 As at 2.14 Å and 1 Te at 2.37 Å. One Te lies on a 4-fold site of As, with 1 B at 2.37 Å and 3 Ga at 2.72 to 2.73 Å. Those two atoms are 2.37 Å apart.", "energy_eV": {"HSE06": 1501.687}, "of_which_Kumagai_Oba_correction_eV": 0.085, "nearest_atoms": ["B 0.69 -0.68 0.69", "Te -0.69 0.68 -0.69", "As 1.86 0.65 1.86", "As -0.65 -1.86 1.86", "As 1.86 -1.86 -0.65", "Ga 0.71 2.34 -2.34", "Ga -2.34 -0.71 -2.34", "Ga -2.34 2.34 0.71"]}, {"method": "HSE06, with r²SCAN's change to the finer mesh in its energy", "charge": 0, "stable_for_fermi_levels_eV": null, "net_spin_μB": 1, "structure": "One Te lies on a 4-fold site of As, with 3 Ga at 2.63 Å and 1 B at 3.00 Å. One B lies 0.67 Å from a 4-fold site of Ga, with 3 As at 2.06 Å. Those two atoms are 3.00 Å apart. Its largest moments, in μB, are 0.52 on B.", "energy_eV": {"HSE06": 1503.399}, "of_which_Kumagai_Oba_correction_eV": 0}], "search": {"charges_tried": [-1, 0, 1, 2, 3], "r2SCAN_relaxations_in_the_small_cell": 182, "r2SCAN_relaxations_in_the_main_cell": 15, "HSE06_relaxations": 3}, "host_crystal": {"lattice": "relaxed in r²SCAN", "primitive_cell_Å": ["2.8335 -2.8335 0.0000", "-2.8335 0.0000 -2.8333", "2.8335 2.8335 0.0000"], "atoms_Å": ["Ga 0.0000 0.0000 0.0000", "As 1.4167 -1.4167 -1.4167"], "static_permittivity_in_r2SCAN_xx_yy_zz": [13.6, 13.6, 13.6], "supercells": {"small": {"atoms": 64, "nearest_image_Å": 11.3}, "main": {"atoms": 216, "nearest_image_Å": 17.0, "matrix": [[3, 6, 3], [3, 0, 3], [3, 0, -3]], "k_point": [0.23, -0.23, -0.25]}, "large": {"atoms": 440, "nearest_image_Å": 23.7}}}, "run_times": ["search of many r²SCAN relaxations, four at a time, in the small cell, 8 runs (64 atoms): 631 to 2,074 s each on 16 vCPUs (AMD EPYC).", "r²SCAN relaxation, in the main cell: 72 s on 32 vCPUs (AMD EPYC).", "r²SCAN relaxation, in the main cell, 16 runs: 7 to 16 s each on one H100.", "HSE06 band edges, in the primitive cell (2 atoms): 15 s on 32 vCPUs (AMD EPYC).", "r²SCAN band edges, in the primitive cell, 2 runs (2 atoms): 6 to 25 s each on 32 vCPUs (AMD EPYC).", "HSE06 relaxation, in the main cell, 4 runs: 16 to 46 s each on one H100.", "r²SCAN single point, in the main cell on 2×2×2 k-points: 273 s on 32 vCPUs (AMD EPYC).", "r²SCAN single point, in the main cell on 2×2×2 k-points, 7 runs: 11 to 21 s each on one H100.", "r²SCAN single point, in the main cell, 2 runs: 6 to 8 s each on one H100.", "r²SCAN relaxation, in the large cell, 2 runs: 14 to 25 s each on one H100."]}